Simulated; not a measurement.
{"formula": "Ti4Ni3Cu", "space_group": "P2", "property": "orbital make-up of the electronic states", "method": {"name": "r²SCAN, with Löwdin's projections of the states", "program": "our DFT code", "known_error": "In our tests on 61 crystals, our DFT code and VASP agreed within 0.05 eV on a centre and 1 point on a share nine times in ten, but another choice of orbitals often changes a share by 10 to 60% of itself, and typically moves a centre by 0.1 eV, or by 0.3 for an early metal's d and 0.7 for a metal's p."}, "notes": ["Our DFT code projects the states on free atoms' orbitals, made orthogonal by Löwdin's method, and our own script averages over energy, so counts and shares are approximate.", "A shell's centre is the mean energy of the middle 80% of its filled states, over all its element's atoms, and its marks are the means around their 10% and 90% points. Its count includes its share of the bonds, so a formally empty shell has one too.", "Energies are from the Fermi level, and states are counted down to −12 eV, or −17 for Ti 3d. A shell may have gaps between its marks, so its centre is a mean and needn't be a level. Weight in a distant band can pull a mark far out, and the centre too.", "Densities of states are of both spins, and are converged to about 5%, except beside narrow peaks and in dips. Those at the Fermi level are averaged over about 0.1 eV, so beside a steep edge they take in its tail.", "The rest of the states lies in shells that aren't named, such as most elements' outer s, or in no orbital, as between the atoms. Most metals' empty p shells aren't projected on, so their neighbours' counts and shares take in part of that weight.", "The remaining notes are on the crystal's structure and ground state.", "r²SCAN can give a metal moments that are too large, or that the real one lacks, and can choose the wrong order."], "structure": {"cell": {"a": 4.251, "b": 6.262, "c": 8.188, "beta": 91.03}, "sites": [["Ti", "1a", 0, 0, 0], ["Ti", "1a", 0, 0.4942, 0], ["Ti", "1b", 0, 0.0072, 0.5], ["Ti", "1b", 0, 0.5007, 0.5], ["Ti", "2e", 0.4664, 0.4951, 0.7309], ["Ti", "2e", 0.4802, 0.0043, 0.7701], ["Ni", "1c", 0.5, 0.2938, 0], ["Ni", "1d", 0.5, 0.2095, 0.5], ["Ni", "2e", 0.0556, 0.7334, 0.2495], ["Ni", "2e", 0.0574, 0.2648, 0.2497], ["Cu", "1c", 0.5, 0.7156, 0], ["Cu", "1d", 0.5, 0.7848, 0.5]], "relaxed_in": "r²SCAN", "starting_structure": "a calculated one from the Alexandria database"}, "values": {"filled_shells": {"Ti 3d": {"electrons_per_atom": 3.0, "centre_eV": -2.07, "lower_mark_eV": -4.2, "upper_mark_eV": -0.3}, "Ni 3d": {"electrons_per_atom": 8.8, "centre_eV": -2.45, "lower_mark_eV": -3.5, "upper_mark_eV": -1.2}, "Cu 3d": {"electrons_per_atom": 9.6, "centre_eV": -3.77, "lower_mark_eV": -4.4, "upper_mark_eV": -2.4}}, "states_at_the_fermi_level_per_eV_per_atom": 0.83, "mean_states_per_eV_per_atom_in_ranges_from_the_fermi_level": {"−1.5 to 0 eV": 0.81, "−0.3 to 0 eV": 0.91, "0 to 0.3 eV": 0.94, "0 to 1.5 eV": 1.12}, "shares_at_the_fermi_level_percent": {"Ti 3d": 60, "Ni 3d": 22, "Cu 3d": 2, "the rest": 16}, "states_at_the_fermi_level_per_eV_per_atom_of_its_element": {"Ti 3d": 1.01, "Ni 3d": 0.49, "Cu 3d": 0.14}}, "ground_state": {"method": "r²SCAN", "program": "our DFT code", "energy_above_hull_meV_per_atom": 64, "magnetic_order": "ferrimagnetic"}, "notes_on_the_results": {"notes": ["Within 1.5 eV of the Fermi level the density of states, per eV and atom and averaged over about 0.1 eV, is highest (1.34) at +0.50 eV. Within 1.5 eV of the Fermi level it is lowest (0.43) at −1.35 eV.", "The remaining notes are on the crystal's structure and ground state.", "The crystal's relaxation began in space group Pmma with 16 atoms in the primitive cell, and didn't keep that symmetry."]}, "run_times": {"this_property": ["Our DFT code, r²SCAN single point with density of states (16 atoms, 240 k-points, 1,408-point k-mesh for the density of states, spin-polarised): 13 min on 16 vCPUs (Intel Xeon)."]}}